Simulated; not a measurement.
{"formula": "K4OsO6", "space_group": "R-3c", "property": "core-level binding energy in X-ray photoemission", "of": {"line": "Os 4f7/2"}, "method": {"name": "HSE06 without the valence electrons' spin–orbit coupling, with a core electron taken out of one atom in a supercell of 44 atoms, and the valence electrons relaxed (ΔSCF)", "program": "dft", "known_error": "In our tests without moments, this calculation in HSE06 put 15 measured lines of elements past Ti too low by 0.4 to 2.8 eV, so only differences between one element's crystals should be set against measurements."}, "notes": ["The hole leaves the supercell charged. The DFT code adds 0.71 eV for its periodic images, with the electrons' permittivity of 3.2 to 3.3 that it gives in r²SCAN.", "Counted from the valence band's top, an energy tells as much of that top as of the atom's charge, and a spectrum that is counted from the Fermi level would lie higher.", "The energies are the calculation's own, with no measured line to set their scale. In the supercell, the DFT code's search for a lower state of the electrons was off. Satellites, vibrations and surfaces are left out.", "The remaining notes are on the crystal's structure and ground state.", "The gap in r²SCAN is typically 20 to 30% too narrow, by our tests.", "With spin–orbit coupling a gap in r²SCAN is usually too narrow, so it needn't be nearer the real one than the gap without."], "structure": {"cell": {"a": 10.046, "c": 12.797}, "sites": [["K", "6a", 0, 0, 0.25], ["K", "18e", 0.3563, 0, 0.25], ["Os", "6b", 0, 0, 0], ["O", "36f", 0.0178, 0.1589, 0.4159]], "relaxed_in": "r²SCAN", "starting_structure": "a calculated one from the Alexandria database"}, "values": {"binding_energy_from_the_valence_band_top_eV": 53.71, "counted_from": "the valence band's top"}, "ground_state": {"method": "r²SCAN", "program": "dft", "energy_above_hull_meV_per_atom": 0, "magnetic_order": "none"}, "notes_on_the_results": {"notes": ["The same calculation in plain r²SCAN gives 54.42 eV. Part of that difference is the core's own, and alike in all of the element's crystals."]}, "run_times": {"this_property": ["HSE06 single point (22 atoms, 16 k-points): 61 s on 16 vCPUs (Intel Xeon).", "r²SCAN DFPT permittivity and Born charges with their ground state (22 atoms, 54 k-points, further k-points of its own for the field's response): 48 s on 4 vCPUs (Intel Xeon 6975P-C).", "pydefect, image-charge correction: 2 s on 4 vCPUs (AMD EPYC).", "HSE06 ΔSCF core-level binding energy from a ground state and a spin-polarised core-hole run (44 atoms, 2×2×2 k-mesh): 19 min on 16 vCPUs (Intel Xeon).", "r²SCAN single point (22 atoms, 16 k-points): 11 s on 4 vCPUs (Intel Xeon).", "r²SCAN ΔSCF core-level binding energy from a ground state and a spin-polarised core-hole run (44 atoms, 2×2×2 k-mesh): 57 s on 16 vCPUs (Intel Xeon).", "Together these used 5.7 vCPU-hours."]}}